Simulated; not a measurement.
{"subject": "A step of wet etching: the Si–N bond of Si(OH)₃–NH₂, attacked in water by H₃PO₄, with no further water molecules", "context": "The cluster is a free molecule that stands for one site of silicon nitride, with no lattice to hold it. The etchant is met in hot phosphoric acid. Clusters and etchants are crossed systematically, so this needn't be a workable etch, and one step's rate isn't a film's etch rate.", "cluster_smiles": "O[Si:1](O)(O)[NH2:2]", "etchant_smiles": "[OH:3]P(O)(O)=O", "numbered_atoms": "1 is the centre, 2 leaves it, and 3 or an atom like it attacks. Protons on N, O, S and halogens are free to move, so the names are of the starting forms.", "total_charge": 0, "method": {"search": "A learned potential (OrbMol-v2), with a correction for the solvent that we fitted to DFT, searched at random for the complexes, intermediates and saddles, with protons passing directly or by way of the other molecules. It kept only paths on which the named etchant breaks the named bond, though a water may bind the centre too, and which leave the cluster's other bonds whole. So an attack by another of the molecules, on another bond or on a capping group may be faster. Most of that search ran on a quicker network that we taught to copy the potential, which then refined the lowest. All structures are closed shells, so no path by way of radicals, or of the solid's own electrons and holes, was searched.", "structures_and_vibrations": "B3LYP-D4 in PySCF, in a C-PCM continuum of water with SMD's radii (but at least 2 Å for metals), then converged the lowest candidates, followed each saddle downhill to both its ends by relaxations in short steps, and gave the vibrations, by differences of its forces. Its basis is def2-SVP on H to F, and def2-TZVP on heavier atoms without the main groups' f functions, with diffuse functions on N, chalcogens and halogens. Every structure, vibration and energy here is from DFT or beyond. ", "energies": "Final energies are single points by PySCF, in the def2-TZVPD basis with density fitting, in SMD's continuum of water at 25 °C, with SMD18's radii for Br and I and at least 2 Å for each metal. Elements past Kr have def2's scalar-relativistic core potentials, and there is no other relativity, no spin–orbit coupling and no counterpoise correction. The second continuum is C-PCM, with 1.2 times the van der Waals radii (1.32 Å for H, and at least 2.4 Å for metals) and no surface tensions. The values in a vacuum are on the same structures. There most ions with two or more negative charges don't bind their last electrons, which only the basis holds in. CCSD(T) is a composite estimate of its basis limit in a vacuum, with ωB97M-V's solvation energy added: Hartree–Fock in quadruple zeta, MP2's correlation extrapolated from triple and quadruple zeta (both by PySCF), and Psi4's DLPNO-CCSD(T) less its local MP2 in triple zeta, with its normal cut-offs, but for a tight one on pairs and looser ones on triples. The bases are jun-cc-pV(n+d)Z for H, B to F and Al to Cl, cc-pwCVnZ for the d block, and aug-cc-pwCVnZ less its highest diffuse shell for the heavier p block, with core potentials from Cu on. The d block's outer cores and the heavier p block's d shells are correlated, and other cores are frozen. On 14 small reactions of ours, the local approximation was 0.014 eV (0.6% of their mean size) from canonical CCSD(T) on average, and at most 0.04 eV (3%), and bound every complex a little too weakly.", "charges_and_bond_orders": "Charges, Wiberg's bond orders (both in intrinsic atomic orbitals) and frontier levels are ωB97M-V's in SMD. Atoms are numbered by their lines in that point's own structure, and angles are in degrees.", "free_energies": "A free energy adds to each method's energy the zero-point and thermal terms of a rigid rotor and harmonic oscillator, with Grimme's free-rotor entropy for soft modes, at 1 mol/L. Each state is the lowest arrangement that was found for it, with no symmetry number or entropy of conformers, so values are for one bond. Changes of conformer and of hydrogen bonds, the moves of protons away from an intermediate's centre or within the reactants' and products' complexes, and a metal's uptake of water are all taken to be fast.", "barriers_and_rates": "The barrier is the largest rise in free energy along the path, from the separate reactants, their complex, or any intermediate that is reached before that rise's top. B3LYP-D4, with estimated thermal terms, judges which minima off the path are so reached. But where such a minimum seemed deep enough to raise the barrier, and its way in lay within about 30 kJ/mol of that top, ωB97M-V at 25 °C settles it for all methods. Every method's barrier is along the path that is lowest by ωB97M-V, which needn't be its own lowest. Rates are Eyring's, with no tunnelling or recrossing. The continuum is that of pure water at 25 °C at every temperature, which is a rough stand-in for a hot or concentrated bath, and its own entropy is counted in the energy. Bringing molecules together costs a gas's entropy here, so a barrier from the separate reactants probably grows too fast with temperature, by roughly 15 kJ/mol in 100 K, and these rates give no reliable activation energy."}, "known_errors": "These calculations missed their check against measurements, in every method. On 31 measured rates of molecules in water, ωB97M-V's barriers are 13 kJ/mol (17%) off on average, which is over a hundredfold in rate. It orders 49 of 53 clearly different pairs of molecules' rates rightly, but its differences are about as far off as the measured ones are large. Against 19 etch rates of Si, Ge and their compounds, each taken as one site's barrier, it's 27 kJ/mol (30%) off, and orders only 16 of 21 clear pairs rightly, so it doesn't predict selectivities. Its 22 activation energies are 30 kJ/mol (51%) too low on average. No molecule tested an oxidation, fluoride's attack on Si, or any bond of Si or Ge but Si–O, and nothing tested HfO₂, ZrO₂, a low-k film or any III–V compound but AlN. For Si–N bonds, ωB97M-V's barriers are 38 kJ/mol (40%) too low on average against six etch rates of silicon nitride, and they wrongly make it faster than silica in dilute HF. In our own tests, three new searches in place of the one, with an earlier and less thorough way of following them up, moved 102 barriers by 4 kJ/mol (6%) on average, 13 of them by over 10, and by at most 26. Converging and vibrating the structures again in a triple-zeta basis on every atom moved 21 smaller cases' barriers by 1.2 kJ/mol (1.4%) on average, and by at most 4. The forces leave out the grid's response. Adding it, on a finer grid, moved 34 structures' free energies by 0.3 kJ/mol on average (0.4% of a typical barrier), and by at most 3.", "separate_reactants": {"about": "The zero of every level is the cluster alone at 1 mol/L, and the etchant together with its waters at 1 mol/L, each in the continuum.", "cluster": {"centre": "Si2", "centre's_charge": 1.91, "centre's_neighbours": [{"atoms": "Si2–N1", "group": "NH₂, which leaves", "length_ang": 1.694, "bond_order": 0.83, "charge": -1.07, "hydrogen_bonds_accepted": 0}, {"atoms": "Si2–O3", "group": "OH", "length_ang": 1.649, "bond_order": 0.73, "charge": -0.92, "hydrogen_bonds_accepted": 0, "angle_from_the_leaving_atom": 118}, {"atoms": "Si2–O4", "group": "OH", "length_ang": 1.646, "bond_order": 0.74, "charge": -0.92, "hydrogen_bonds_accepted": 0, "angle_from_the_leaving_atom": 104}, {"atoms": "Si2–O5", "group": "OH", "length_ang": 1.644, "bond_order": 0.73, "charge": -0.92, "hydrogen_bonds_accepted": 0, "angle_from_the_leaving_atom": 111}], "highest_filled_eV": -10.012, "lowest_empty_eV": 0.642}, "etchant_with_its_waters": {"molecules": "H₃PO₄", "highest_filled_eV": -11.412}}, "mechanism": "associative: the centre takes a new group, and the bond breaks afterwards", "lowest_path_found": [{"point": "the reactants' complex", "molecules": "SiH₆NO₃⁺ + H₂PO₄⁻", "free_energy_at_25_C_kJ_per_mol": {"ωB97M-V": -14.4, "PBE0-D3(BJ)": -24.2, "r²SCAN-D4": -25.9, "LC-ωPBE-D3(BJ)": -18.6, "CCSD(T)": -13.8, "ωB97M-V in C-PCM": -11.4}, "energy_without_thermal_terms_by_ωB97M-V_kJ_per_mol": -77.4, "centre": "Si2", "centre's_charge": 1.95, "centre's_neighbours": [{"atoms": "Si2–N5", "group": "NH₃, which leaves", "length_ang": 1.835, "bond_order": 0.53, "charge": -0.8, "hydrogen_bonds_accepted": 0}, {"atoms": "Si2–O1", "group": "OH", "length_ang": 1.61, "bond_order": 0.82, "charge": -0.93, "hydrogen_bonds_accepted": 0, "angle_from_the_leaving_atom": 106}, {"atoms": "Si2–O3", "group": "OH", "length_ang": 1.614, "bond_order": 0.81, "charge": -0.9, "hydrogen_bonds_accepted": 0, "angle_from_the_leaving_atom": 101}, {"atoms": "Si2–O4", "group": "OH", "length_ang": 1.61, "bond_order": 0.82, "charge": -0.93, "hydrogen_bonds_accepted": 0, "angle_from_the_leaving_atom": 106}]}, {"point": "saddle 1", "what": "Between the two ends of its descents, Si2–O10 forms.", "unstable_mode_per_cm": "58i", "that_mode_mostly_changes": ["Si2–O10"], "free_energy_at_25_C_kJ_per_mol": {"ωB97M-V": -6.9, "PBE0-D3(BJ)": -13.1, "r²SCAN-D4": -16.8, "LC-ωPBE-D3(BJ)": -9.7, "CCSD(T)": -4.3, "ωB97M-V in C-PCM": -3.7}, "energy_without_thermal_terms_by_ωB97M-V_kJ_per_mol": -67.7, "centre": "Si2", "centre's_charge": 1.93, "centre's_neighbours": [{"atoms": "Si2–N5", "group": "NH₃, which leaves", "length_ang": 1.826, "bond_order": 0.56, "charge": -0.79, "hydrogen_bonds_accepted": 0}, {"atoms": "Si2–O1", "group": "OH", "length_ang": 1.623, "bond_order": 0.79, "charge": -0.93, "hydrogen_bonds_accepted": 0, "angle_from_the_leaving_atom": 102}, {"atoms": "Si2–O3", "group": "OH", "length_ang": 1.625, "bond_order": 0.77, "charge": -0.91, "hydrogen_bonds_accepted": 0, "angle_from_the_leaving_atom": 100}, {"atoms": "Si2–O4", "group": "OH", "length_ang": 1.607, "bond_order": 0.83, "charge": -0.94, "hydrogen_bonds_accepted": 0, "angle_from_the_leaving_atom": 103}, {"atoms": "Si2–O10", "group": "O(P)", "length_ang": 2.98, "bond_order": 0.04, "charge": -1.08, "hydrogen_bonds_accepted": 1, "angle_from_the_leaving_atom": 165}]}, {"point": "intermediate 1", "what": "an adduct", "molecules": "SiH₈PNO₇", "free_energy_at_25_C_kJ_per_mol": {"ωB97M-V": -41.5, "PBE0-D3(BJ)": -43.0, "r²SCAN-D4": -46.5, "LC-ωPBE-D3(BJ)": -44.9, "CCSD(T)": -42.4, "ωB97M-V in C-PCM": -41.1}, "energy_without_thermal_terms_by_ωB97M-V_kJ_per_mol": -111.7, "centre": "Si2", "centre's_charge": 1.87, "centre's_neighbours": [{"atoms": "Si2–N5", "group": "NH₃, which leaves", "length_ang": 1.956, "bond_order": 0.44, "charge": -0.77, "hydrogen_bonds_accepted": 0}, {"atoms": "Si2–O1", "group": "OH", "length_ang": 1.659, "bond_order": 0.72, "charge": -0.92, "hydrogen_bonds_accepted": 0, "angle_from_the_leaving_atom": 87}, {"atoms": "Si2–O3", "group": "OH", "length_ang": 1.675, "bond_order": 0.68, "charge": -0.88, "hydrogen_bonds_accepted": 1, "angle_from_the_leaving_atom": 91}, {"atoms": "Si2–O4", "group": "OH", "length_ang": 1.661, "bond_order": 0.72, "charge": -0.92, "hydrogen_bonds_accepted": 0, "angle_from_the_leaving_atom": 86}, {"atoms": "Si2–O8", "group": "O(P)", "length_ang": 1.798, "bond_order": 0.5, "charge": -0.98, "hydrogen_bonds_accepted": 0, "angle_from_the_leaving_atom": 178}]}, {"point": "saddle 2", "what": "Between the two ends of its descents, Si2–N5 breaks.", "unstable_mode_per_cm": "141i", "that_mode_mostly_changes": ["Si2–N5"], "free_energy_at_25_C_kJ_per_mol": {"ωB97M-V": -19.7, "PBE0-D3(BJ)": -18.7, "r²SCAN-D4": -22.9, "LC-ωPBE-D3(BJ)": -16.7, "CCSD(T)": -19.8, "ωB97M-V in C-PCM": -26.4}, "energy_without_thermal_terms_by_ωB97M-V_kJ_per_mol": -68.2, "centre": "Si2", "centre's_charge": 1.95, "centre's_neighbours": [{"atoms": "Si2–N5", "group": "NH₃, which leaves", "length_ang": 3.04, "bond_order": 0.06, "charge": -0.87, "hydrogen_bonds_accepted": 1}, {"atoms": "Si2–O1", "group": "OH", "length_ang": 1.626, "bond_order": 0.77, "charge": -0.9, "hydrogen_bonds_accepted": 0, "angle_from_the_leaving_atom": 80}, {"atoms": "Si2–O3", "group": "OH", "length_ang": 1.638, "bond_order": 0.73, "charge": -0.9, "hydrogen_bonds_accepted": 1, "angle_from_the_leaving_atom": 81}, {"atoms": "Si2–O4", "group": "OH", "length_ang": 1.626, "bond_order": 0.77, "charge": -0.91, "hydrogen_bonds_accepted": 0, "angle_from_the_leaving_atom": 71}, {"atoms": "Si2–O10", "group": "O(P)", "length_ang": 1.661, "bond_order": 0.64, "charge": -0.97, "hydrogen_bonds_accepted": 0, "angle_from_the_leaving_atom": 175}]}, {"point": "the products' complex", "molecules": "SiH₄PO₇⁻ + NH₄⁺", "free_energy_at_25_C_kJ_per_mol": {"ωB97M-V": -80.1, "PBE0-D3(BJ)": -86.6, "r²SCAN-D4": -90.0, "LC-ωPBE-D3(BJ)": -83.0, "CCSD(T)": -80.6, "ωB97M-V in C-PCM": -79.1}, "energy_without_thermal_terms_by_ωB97M-V_kJ_per_mol": -143.3, "centre": "Si2", "centre's_charge": 1.97, "centre's_neighbours": [{"atoms": "Si2–N5", "group": "NH₄, which leaves", "length_ang": 3.824, "bond_order": 0, "charge": -0.61, "hydrogen_bonds_accepted": 0}, {"atoms": "Si2–O1", "group": "OH", "length_ang": 1.629, "bond_order": 0.77, "charge": -0.93, "hydrogen_bonds_accepted": 0}, {"atoms": "Si2–O3", "group": "OH", "length_ang": 1.625, "bond_order": 0.77, "charge": -0.91, "hydrogen_bonds_accepted": 0}, {"atoms": "Si2–O4", "group": "OH", "length_ang": 1.636, "bond_order": 0.73, "charge": -0.9, "hydrogen_bonds_accepted": 1}, {"atoms": "Si2–O10", "group": "O(P)", "length_ang": 1.644, "bond_order": 0.69, "charge": -1.0, "hydrogen_bonds_accepted": 0}]}], "barrier": {"at_25_C_kJ_per_mol": {"ωB97M-V": 21.8, "PBE0-D3(BJ)": 24.3, "r²SCAN-D4": 23.6, "LC-ωPBE-D3(BJ)": 28.3, "CCSD(T)": 22.6, "ωB97M-V in C-PCM": 14.7}, "range_over_the_methods_kJ_per_mol": 13.6, "that_range_as_percent_of_ωB97M-V's_barrier": 62, "by_ωB97M-V_it_runs": "from intermediate 1 to saddle 2", "its_parts_by_ωB97M-V_kJ_per_mol": {"energy_in_a_vacuum": 21.7, "the_continuum": 21.8, "zero_point_energy": -14.8, "thermal_enthalpy": 4.5, "minus_T_times_entropy": -11.4}, "the_same_rise_by_the_structures'_B3LYP-D4_kJ_per_mol": 18.3}, "rates": [{"celsius": 25, "barrier_by_ωB97M-V_kJ_per_mol": 21.8, "log10_of_the_rate_per_second_with_1_mol_per_L_of_etchant": {"ωB97M-V": 9.0, "PBE0-D3(BJ)": 8.5, "r²SCAN-D4": 8.7, "LC-ωPBE-D3(BJ)": 7.8, "CCSD(T)": 8.8, "ωB97M-V in C-PCM": 10.2}}, {"celsius": 80, "barrier_by_ωB97M-V_kJ_per_mol": 20.2, "log10_of_the_rate_per_second_with_1_mol_per_L_of_etchant": {"ωB97M-V": 9.9, "PBE0-D3(BJ)": 9.5, "r²SCAN-D4": 9.6, "LC-ωPBE-D3(BJ)": 8.9, "CCSD(T)": 9.8, "ωB97M-V in C-PCM": 10.9}}, {"celsius": 160, "barrier_by_ωB97M-V_kJ_per_mol": 17.8, "log10_of_the_rate_per_second_with_1_mol_per_L_of_etchant": {"ωB97M-V": 10.8, "PBE0-D3(BJ)": 10.5, "r²SCAN-D4": 10.6, "LC-ωPBE-D3(BJ)": 10.0, "CCSD(T)": 10.6, "ωB97M-V in C-PCM": 10.5}}], "net_reaction": {"about": "That bond's reaction with the neutral reagent, between separate molecules in the continuum with no explicit water, each at 1 mol/L but for water, which is pure. Against eight measured equilibria, ωB97M-V's net reactions are 28 kJ/mol (109%) too favourable for the four in which HF replaces a borate's OH, and 6 (47%) off on average for the rest.", "smiles": "N[Si](O)(O)O + O=P(O)(O)O >> N + O=P(O)(O)O[Si](O)(O)O", "free_energy_at_25_C_kJ_per_mol": {"ωB97M-V": -37.0, "PBE0-D3(BJ)": -35.3, "r²SCAN-D4": -38.9, "LC-ωPBE-D3(BJ)": -35.6, "CCSD(T)": -39.1, "ωB97M-V in C-PCM": -44.4}, "energy_without_thermal_terms_by_ωB97M-V_kJ_per_mol": -47.6}, "starts_in_the_search": 10148, "series": ["Si–NH₂, with NH₂ or OH on the centre, in which what changes is the number of OH groups on the centre", "Si(OH)₃ bound to N, in which what changes is the group that leaves", "M(OH)₃–NH₂, in which what changes is the element M", "Si(OH)₃–NH₂ with each etchant"], "structures_ang": {"the separate cluster": ["N -0.417 1.092 0.897", "Si 0.075 -0.104 -0.197", "O 1.586 -0.743 -0.027", "O -1.065 -1.280 -0.042", "O 0.206 0.508 -1.717", "H -0.840 0.843 1.788", "H 0.068 1.985 0.951", "H 1.810 -1.150 0.822", "H -0.874 -2.156 -0.409", "H -0.549 1.004 -2.066"], "the reactants' complex": ["O 0.217 -0.413 -1.928", "Si 0.466 1.063 -1.334", "O 1.217 2.045 -2.371", "O -0.793 1.753 -0.605", "N 1.745 0.868 -0.034", "O -1.962 0.095 1.077", "P -1.327 -1.262 1.030", "O 0.142 -1.046 1.682", "O -2.073 -2.299 1.993", "O -1.188 -1.945 -0.298", "H -0.333 -1.061 -1.389", "H 0.788 2.359 -3.183", "H -1.324 1.194 0.042", "H 0.689 -1.850 1.693", "H 2.009 1.758 0.410", "H 1.394 0.249 0.721", "H 2.615 0.442 -0.385", "H -2.281 -1.951 2.877"], "saddle 1": ["O 0.816 1.627 -0.449", "Si 0.937 0.703 0.879", "O -0.136 1.032 2.055", "O 1.257 -0.854 0.640", "N 2.467 1.328 1.655", "O -0.389 -2.047 -0.976", "P -1.519 -1.124 -1.338", "O -1.629 -1.198 -2.941", "O -2.924 -1.696 -0.802", "O -1.452 0.292 -0.855", "H -0.003 1.370 -0.940", "H -1.075 0.831 1.916", "H 3.281 1.255 1.029", "H 2.712 0.809 2.511", "H 2.395 2.319 1.927", "H 0.660 -1.383 0.017", "H -2.323 -0.629 -3.317", "H -3.076 -2.634 -1.009"], "intermediate 1": ["O -1.468 -1.541 -0.751", "Si -0.792 -0.154 -0.142", "O -0.075 -0.174 1.372", "O -0.950 1.295 -0.939", "N -2.545 0.222 0.639", "O 2.493 -0.620 0.945", "P 2.280 -0.292 -0.594", "O 0.792 -0.530 -0.906", "O 2.412 1.296 -0.743", "O 3.249 -1.034 -1.425", "H -2.869 -0.516 1.273", "H -0.588 0.019 2.170", "H -0.209 1.534 -1.514", "H -3.257 0.306 -0.094", "H -2.569 1.102 1.165", "H 1.641 -0.457 1.432", "H -0.860 -2.097 -1.258", "H 3.315 1.641 -0.631"], "saddle 2": ["O 1.051 -0.906 -1.221", "Si 0.385 -0.347 0.153", "O -0.487 1.028 -0.028", "O 1.351 -0.393 1.461", "N 2.656 1.645 -0.193", "O -2.890 -0.055 0.825", "P -2.379 -1.504 0.451", "O -2.633 -1.717 -1.100", "O -2.979 -2.521 1.324", "O -0.815 -1.445 0.488", "H 1.875 -0.503 -1.534", "H -0.053 1.889 -0.122", "H 2.099 0.225 1.347", "H 2.353 2.026 -1.094", "H 3.615 1.319 -0.335", "H -2.306 0.664 0.489", "H -3.563 -1.853 -1.353", "H 2.718 2.446 0.442"], "the products' complex": ["O -1.900 0.891 -1.425", "Si -0.466 1.284 -0.758", "O -0.321 2.893 -0.580", "O 0.837 0.779 -1.608", "N 2.256 -1.349 -0.228", "O 0.065 -1.907 1.355", "P -1.011 -0.873 1.234", "O -2.224 -1.156 0.400", "O -1.413 -0.471 2.733", "O -0.333 0.484 0.672", "H 3.056 -1.018 0.323", "H -1.069 3.405 -0.237", "H 1.064 1.182 -2.460", "H 1.921 -0.587 -0.846", "H 2.549 -2.152 -0.795", "H 1.466 -1.628 0.414", "H -2.297 0.100 -0.987", "H -2.179 0.124 2.792"]}, "run_times": ["search by a learned potential (OrbMol-v2) plus a model of solvation, 2 runs (14 to 18 atoms): 189 to 746 s each on 16 vCPUs (AMD EPYC, Intel Xeon).", "convergence of saddles, with the descents to their ends, by B3LYP-D4 in C-PCM water, in PySCF, 2 runs (18 atoms): 345 to 413 s each on 8 vCPUs (AMD EPYC, Intel Xeon).", "relaxation of the lowest candidates by B3LYP-D4 in C-PCM water, in PySCF, 4 runs (14 to 18 atoms): 173 to 262 s each on 8 vCPUs (AMD EPYC, Intel Xeon).", "vibrations by B3LYP-D4 in C-PCM water, in PySCF, 6 runs (14 to 18 atoms): 196 to 290 s each on 16 vCPUs (AMD EPYC).", "search by a learned potential (OrbMol-v2) plus a model of solvation, 3 runs (4 to 10 atoms): 14 to 237 s each on 4 vCPUs (AMD EPYC).", "relaxation of the lowest candidates by B3LYP-D4 in C-PCM water, in PySCF, 3 runs (4 to 10 atoms): 19 to 100 s each on 4 vCPUs (AMD EPYC, Intel Xeon).", "vibrations by B3LYP-D4 in C-PCM water, in PySCF, 3 runs (4 to 10 atoms): 12 to 106 s each on 4 vCPUs (AMD EPYC).", "def2-TZVPD single points in PySCF, in four functionals in SMD water, and in ωB97M-V also in C-PCM and a vacuum, 9 runs (4 to 18 atoms): 14 to 547 s each on 4 vCPUs (AMD EPYC)."]}